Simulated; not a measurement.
{"formula": "Co2FeGeO6", "space_group": "R3", "property": "piezoelectric response", "method": {"name": "r²SCAN+U (U = 2.3 eV on Co and 2.5 eV on Fe), from the Berry phases and stresses of strained cells, the Born charges and the vibrations at Γ, at 0 K, with those charges from Berry phases, and with the electronic permittivity in HSE06, in its magnetic order", "program": "dft", "known_error": "In our tests of r²SCAN on three crystals like wurtzite, d₃₃ was 2 to 20% from the measured one, and a soft crystal's coefficients, or those whose electrons' and atoms' parts largely cancel, can be much further off; none of those tests was on a magnet."}, "notes": ["Perturbation theory here doesn't take r²SCAN with spin, so the electronic permittivity, on which k² and g rest in part, is HSE06's. In our tests HSE06's electronic permittivity was 5% below the measured one in MnO, and 7 to 25% below PBEsol+U's in four oxides.", "The coefficients are the independent ones of one domain, in Voigt's notation, with x along a and y in the plane of a and b. e is for a held strain, and d for a free crystal. Both change sign in the inverted crystal.", "The remaining notes are on the crystal's structure and ground state.", "In our tests on oxides, the gap in r²SCAN with a U missed measured ones by 0.5 eV on average, and was about as often too wide as too narrow.", "r²SCAN+U can choose the wrong magnetic order, or give one to a crystal that really has none."], "structure": {"cell": {"a": 4.945, "c": 13.596}, "sites": [["Co", "3a", 0, 0, 0], ["Co", "3a", 0, 0, 0.4787], ["Fe", "3a", 0, 0, 0.2016], ["Ge", "3a", 0, 0, 0.6863], ["O", "9b", 0.0085, 0.6972, 0.5975], ["O", "9b", 0.0465, 0.3499, 0.7534]], "relaxed_in": "r²SCAN+U (U = 2.3 eV on Co and 2.5 eV on Fe)", "starting_structure": "a calculated one from the Alexandria database"}, "values": {"largest_longitudinal_e_C_per_m2": 0.81, "largest_longitudinal_d_pC_per_N": 4.6, "largest_shear_d_pC_per_N": 9.4, "size_of_hydrostatic_d_pC_per_N": 0.7, "largest_longitudinal_g_mV_m_per_N": 38.7, "largest_thickness_coupling_k2_percent": 1.6, "largest_shear_thickness_coupling_k2_percent": 5.5, "largest_clamped_film_e31f_C_per_m2": 0.79, "largest_harvesting_figure_GPa": 5.4, "e_C_per_m2": {"e11": 0.02, "e14": -0.03, "e15": 0.63, "e22": 0.42, "e31": 0.09, "e33": 0.26}, "d_pC_per_N": {"d11": 0.2, "d14": -0.4, "d15": 8.2, "d22": 2.3, "d31": 0.0, "d33": 0.8}, "elastic_constants_GPa": {"C11": 384, "C12": 161, "C13": 138, "C33": 328, "C44": 81.5, "C14": 9.8, "C15": -1.3}}, "ground_state": {"method": "r²SCAN+U", "program": "dft", "energy_above_hull_meV_per_atom": 41, "magnetic_order": "antiferromagnetic"}, "notes_on_the_results": {"notes": ["The longitudinal e is largest in size along (x, y, z) = (0.00, 0.87, 0.50), at +0.81 C/m². Of that, +0.01 comes from the electrons with the atoms held, and +0.80 from the atoms' shifts.", "A plate's most nearly longitudinal thickness vibration has a coupling k² of up to 1.6%, with the plate's normal along (x, y, z) = (0.00, 0.84, 0.55). Along it, the static permittivity with the cell held is 13.1, and the stiffness against stretching is 331 GPa. A shear thickness vibration's k² is up to 5.5%, with the normal along a. Its motion is along (x, y, z) = (0.00, −0.24, 0.97), with an e of 0.71 C/m² in size and a stiffness at zero field of 78.7 GPa. The static permittivity along that normal is 12.5.", "In a film that its substrate holds in the plane, the transverse coefficient e₃₁,f, which is the charge on its faces for a stretch in the plane, is up to 0.79 C/m² in size, with the film's normal along (x, y, z) = (0.00, 0.96, 0.28). With that normal, e₃₁,f is −0.79 C/m² for a stretch along (x, y, z) = (0.98, 0.05, −0.19), against −0.59 for one across that. Of the −0.79, −0.07 comes from the electrons with the atoms held, and −0.72 from the atoms' shifts. The harvesting figure e₃₁,f²/ε is up to 5.4 GPa, with the normal along (x, y, z) = (0.00, 0.96, 0.28), where the film's relative permittivity is 13.1.", "In size, the largest longitudinal d is 4.6 pC/N, along (x, y, z) = (0.00, 0.87, 0.49). The largest voltage coefficient g of a plate with electrodes on its faces, which is d over the free crystal's permittivity, both along its normal, is 38.7 mV m/N, along (x, y, z) = (0.00, 0.88, 0.48). The largest shear coefficient of any cut is 9.4 pC/N in size, with the field along a, and the shear in a plane that contains the field. The hydrostatic coefficient, which is the polarisation that an equal pressure on all sides gives, is 0.7 pC/N in size. For a field along the polar axis, in whichever sense gives the larger result, the least of the three principal strain coefficients is 0.0 pC/N. That is no further from zero than its error of 0.8 pC/N, so its sign isn't settled.", "For comparison, the crystal was relaxed again and calculated wholly in PBEsol, with a U of 3.32 eV on Co and 3.5 eV on Fe. Its volume there is 0.6% smaller. Its gap on the k-mesh is then 1.54 eV. That gives a largest longitudinal e of 0.83 C/m² and d of 5.6 pC/N. That relaxation, and any run in PBEsol with phonons or Berry phases, count in this record's times, but not in its values."]}, "run_times": {"this_property": ["r²SCAN+U finite-difference Γ-point phonons with their ground state (20 atoms, 98 k-points, spin-polarised): 13 min on 16 vCPUs (Intel Xeon).", "r²SCAN+U single point with Berry-phase polarisation, 26 runs (20 atoms, spin-polarised): from 19 s (5×5×5 k-mesh) to 4.0 min (6×6×6 k-mesh) on 16 vCPUs, summing to 41 min.", "HSE06 single point (20 atoms, 32 k-points, spin-polarised): 3.0 min on 16 vCPUs (Intel Xeon).", "HSE06 DFPT permittivity and Born charges with their ground state (20 atoms, 32 k-points, further k-points of its own for the field's response, spin-polarised): 3.7 min on 32 vCPUs (AMD EPYC).", "PBEsol+U single point, 4 runs (20 atoms, spin-polarised): from 8 s (32 k-points, light settings) to 18 s (50 k-points) on 4 vCPUs (AMD EPYC), summing to 49 s.", "PBEsol+U single point (20 atoms, 242 k-points, spin-polarised): 14 s on 16 vCPUs (AMD EPYC).", "PBEsol+U search for the lowest filling of the orbitals, 2 runs (20 atoms, 16 k-points, spin-polarised, light settings): 6 to 50 s each on 4 vCPUs (AMD EPYC).", "PBEsol+U relaxation (20 atoms, 50 k-points, spin-polarised, 6 steps): 12 s on 16 vCPUs (AMD EPYC).", "PBEsol+U single point with band energies, 2 runs (20 atoms, 242 k-points, spin-polarised): 15 s (bands at 17 k-points) and 25 s (bands at 69 k-points) on 16 vCPUs (AMD EPYC).", "PBEsol+U DFPT Γ-point phonons, permittivity and Born charges with their ground state (20 atoms, 98 k-points, further k-points of its own for the field's response, spin-polarised): 1.9 min on 16 vCPUs (Intel Xeon).", "PBEsol+U single point with Berry-phase polarisation, 5 runs (20 atoms, 7×7×7 k-mesh, spin-polarised): 19 to 81 s each on 16 vCPUs (Intel Xeon), summing to 4.5 min.", "Together these used 19 vCPU-hours."]}}